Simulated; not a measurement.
{"formula": "Bi2O3", "space_group": "P2_1/c", "property": "effective masses", "method": {"name": "r²SCAN without spin–orbit coupling or phonons, as the bare bands' conductivity masses, averaged over each edge's carriers at 300 K", "program": "The DFT code and BoltzTraP2 26.3.1", "known_error": "Without spin–orbit coupling, masses in compounds of Tl, Pb, Bi, Po or At can be far off, and in our tests on two lead chalcogenides were about four times the measured ones or more."}, "notes": ["A carrier's mass is the harmonic mean over directions.", "The distance to the next band is the least at one k-point, among the states within 0.1 eV of the edge.", "Spin–orbit coupling on its heavy atoms can change the masses markedly.", "Coordinates of k are in the reciprocal axes of the conventional cell.", "The remaining notes are on the crystal's structure and ground state.", "With spin–orbit coupling a gap in r²SCAN is usually too narrow, so it needn't be nearer the real one than the gap without."], "caution": "Some of these results are doubtful; see the notes after them.", "values": {"electron_mass_mₑ": 0.79, "electron_masses_by_direction_mₑ": {"at 3° from the normal to the ab plane": 0.54, "at 3° from a": 0.8, "along b": 1.4}, "electron_density_of_states_mass_mₑ": 1.4, "effective_density_of_conduction_states_at_300_K_per_cm3": 4e+19, "conduction_bottom_at": "Γ", "distance_to_the_next_conduction_band_eV": 0.1, "hole_mass_mₑ": 1.3, "hole_masses_by_direction_mₑ": {"at 11° from c": 0.94, "at 11° from the normal to the bc plane": 1.5, "along b": 2.0}, "hole_density_of_states_mass_mₑ": 2.1, "effective_density_of_valence_states_at_300_K_per_cm3": 7.5e+19, "valence_top_at": "near k = (0.14, 0, −0.52)", "distance_to_the_next_valence_band_eV": 0.0}, "structure": {"cell": {"a": 5.87, "b": 8.222, "c": 7.514, "beta": 112.94}, "sites": [["Bi", "4e", 0.0239, 0.1821, 0.3623], ["Bi", "4e", 0.4589, 0.5419, 0.723], ["O", "4e", 0.232, 0.5288, 0.9911], ["O", "4e", 0.2652, 0.5478, 0.3731], ["O", "4e", 0.277, 0.1963, 0.2084]], "relaxed_in": "r²SCAN", "starting_structure": "a measured one from the Crystallography Open Database"}, "ground_state": {"method": "r²SCAN", "program": "dft", "energy_above_hull_meV_per_atom": 0, "magnetic_order": "none"}, "notes_on_the_results": {"notes": ["With spin–orbit coupling the conduction bottom is at a point near k = (0.3, 0, 0.22), so the electrons' masses may differ from these.", "The remaining notes are on the crystal's structure and ground state.", "Without spin–orbit coupling, a wide gap in r²SCAN of an oxide of Bi is typically within about 10% of the measured edge of absorption."]}, "run_times": {"this_property": ["r²SCAN single point with band energies, 6 runs (20 atoms, 36 k-points): from 14 s (bands at 55 k-points) to 67 s (bands at 320 k-points) on 16 vCPUs, summing to 4.5 min.", "r²SCAN single point with band energies (20 atoms, 36 k-points, bands at 2 k-points): 19 s on 4 vCPUs (Intel Xeon).", "BoltzTraP2, band interpolation and Boltzmann transport (20 atoms, 6 bands, 676 irreducible k-points): 26 s on 4 vCPUs (AMD EPYC).", "Together these used 75 vCPU-minutes."]}}